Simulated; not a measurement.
{"material": "amorphous SiO₂/largely crystalline HfO₂ with an oxide layer of 75% Pr and 25% Ba", "family": "dipole layers between amorphous silica and largely crystalline hafnia", "design": {"dopant": "Ba", "codopant": "Pr", "share": 75}, "added_cations_1e14_per_cm2": {"Ba": 1.81, "Pr": 5.44}, "method": "Learned potentials made this structure. NEP89 quenched the two films, and PET-MAD relaxed them, and then, with every mass set to 25 u, melted the middle of the stack at 5000 K, held it at 3200 K for 4.5 ps, cooled it to 1400 K in 9 ps and then to 100 K, and relaxed it. r²SCAN in our DFT code at 500 eV (PAW, Γ point, dipole correction) then relaxed it for up to 12 steps, towards 0.12 eV/Å. Atoms tagged 0 stayed where the potentials put them, and those tagged 2 moved as one body. The undoped stacks' and crystalline oxides' values were calculated beforehand in our DFT code, with the same PAW files. A threshold shift is the vacuum step of a blank, which is the same stack with a layer of HfO₂, less this stack's. The learned potential is poor for open 4f shells, so it melted La in place of Pr, and only the DFT relaxation tells the two apart. There Pr is trivalent, with its 4f electrons held in the core, so their levels are left out of the gap.", "check_against_measurements": "This method missed its check: for six elements, differences between mean shifts were 0.32 V off, where 0.25 was allowed and predicting no change gives 0.44. That supports a large change's direction, and not its size. The other quantities are unchecked. No measured shift was compared for Ba. No measured shift was compared for Pr.", "limits": "There is no silicon channel, gate metal or fixed charge, and the layer was put at the interface by hand. The potentials have no explicit long-range electrostatics. PET-MAD's energies favour large dipoles more than r²SCAN's do, so it probably exaggerates differences between layers. The slab's free faces can set its gap. The melt's height is fixed by an assumed volume for each oxide, which the added thickness mostly repeats.", "note": "This is one small glass. Its step scatters from glass to glass by 0.6 to 1.2 V, depending on the layer, so only the mean of many is a prediction. A state's shares are as our DFT code divides it among the atoms, and another division would give other shares.", "caution": "Some of these results are doubtful; see the notes after them.", "zero_of_the_shifts": "The blank only adds HfO₂ to HfO₂, which should shift nothing, yet its vacuum step lies 0.26 ± 0.05 V from that of the stack with no layer, for an unknown cause. So the zero of these shifts is unsure by about that much, and those from the blank were mostly more negative than the measured ones.", "threshold_shift_of_all_cells_V": {"mean": -0.905, "standard_error": 0.081, "cells": 128, "mean_from_the_stack_with_no_layer": -0.641}, "r2SCAN": {"vacuum_step_hafnia_less_silica_eV": 0.743, "slab_gap_eV": 3.068, "highest_filled_state_shares": {"O": 0.93, "Si": 0.0, "Hf": 0.06, "Ba": 0.0, "Pr": 0.0}, "lowest_empty_state_shares": {"O": 0.62, "Si": 0.37, "Hf": 0.0, "Ba": 0.0, "Pr": 0.01}, "threshold_shift_V": -2.361, "largest_force_left_eV_per_angstrom": 0.128, "dopants": {"Ba": {"effective_coordination_number": 6.37, "oxygen_bond_angstrom": 2.713, "share_of_its_oxygens_on_Si": 0.69, "share_of_its_oxygens_on_Hf": 0.31}, "Pr": {"effective_coordination_number": 5.46, "oxygen_bond_angstrom": 2.422, "share_of_its_oxygens_on_Si": 0.28, "share_of_its_oxygens_on_Hf": 0.75}}, "Si_O_Si_bridges": 42, "oxygens_on_one_Si": 12, "O_O_bonds": 0}, "structure_from_the_learned_potentials": {"cell_angstrom": [10.5, 10.5, 30.0], "elements": "O O O O O O Si Si O Si Si O Si Si O O O Si O O O O O Si O Si O O O O O O Si O O Si Si Si O Si O O O O Si O O O Si O O Si Si Si O Si O O O Si O Si O O O Si O O O Si O O O Hf O Hf O O Hf O O O O O Hf Hf O O O O O O Hf O Hf O O O O Hf O O O O O O Hf Hf Hf Hf O O Hf O O O Hf Hf O O O Hf O O O Hf Hf Hf O Hf O O O Hf Hf O O Hf O O O O O Hf O Ba O O O O Pr Pr O Pr Pr O Pr O Pr O O O Ba", "tags": "0100101101011100000011111000011001011101100101010000111000100011111111112112211222121222121121121111222111121211222221222121222221211211121121111111111111111111111", "positions_angstrom": [[6.141, 8.973, 7.561], [9.785, 6.209, 10.601], [9.391, 1.949, 9.32], [10.166, 5.298, 6.514], [1.221, 7.83, 10.045], [6.963, 2.756, 8.673], [8.342, 3.203, 9.448], [2.144, 4.056, 15.025], [1.742, 6.793, 5.742], [4.487, 8.725, 10.709], [8.683, 5.002, 7.121], [9.273, 0.473, 11.446], [8.925, 3.968, 12.425], [2.558, 8.674, 16.092], [5.403, 3.307, 6.715], [3.148, 7.397, 7.919], [1.824, 9.548, 8.244], [3.17, 6.574, 6.515], [3.683, 3.306, 8.693], [4.172, 9.455, 9.31], [3.697, 1.657, 13.606], [1.226, 1.376, 12.425], [7.932, 7.887, 11.619], [3.203, 3.845, 10.196], [5.745, 7.019, 12.959], [0.199, 6.823, 6.265], [8.494, 9.266, 6.837], [4.538, 7.1, 5.786], [6.724, 8.22, 5.265], [3.046, 2.579, 11.154], [8.158, 3.386, 11.062], [7.877, 6.436, 6.899], [0.592, 8.653, 8.831], [1.848, 4.825, 10.262], [10.077, 9.801, 9.314], [9.068, 0.427, 9.805], [1.596, 8.166, 11.553], [6.61, 8.321, 12.59], [7.638, 0.006, 9.075], [8.277, 6.362, 11.256], [3.162, 8.548, 11.704], [3.407, 5.007, 6.766], [8.854, 4.558, 8.694], [1.353, 6.631, 12.19], [5.357, 8.448, 6.204], [8.399, 5.524, 12.647], [4.016, 9.436, 6.546], [5.457, 0.341, 15.26], [8.147, 7.855, 6.055], [7.968, 3.675, 6.435], [6.979, 1.038, 6.727], [7.304, 10.127, 7.548], [2.548, 2.3, 12.69], [5.464, 5.77, 10.118], [5.679, 9.338, 11.612], [4.506, 4.257, 7.682], [0.11, 7.644, 7.667], [5.345, 5.358, 8.595], [7.268, 9.13, 13.761], [3.329, 9.028, 7.994], [9.567, 7.525, 5.287], [6.842, 2.643, 7.063], [4.425, 4.755, 10.906], [9.932, 0.228, 14.022], [2.481, 10.298, 15.841], [0.028, 0.306, 12.573], [4.851, 7.215, 10.333], [6.498, 8.124, 17.655], [7.037, 5.744, 10.428], [0.632, 5.432, 11.191], [7.127, 7.237, 20.444], [2.242, 3.782, 13.35], [10.302, 3.457, 24.733], [6.299, 8.807, 19.625], [6.711, 4.691, 21.162], [10.3, 10.148, 23.208], [5.051, 9.03, 22.92], [6.883, 1.609, 19.393], [5.389, 5.992, 20.681], [5.05, 6.308, 22.721], [5.051, 3.778, 22.911], [6.798, 3.458, 24.73], [8.312, 9.432, 19.171], [8.55, 9.033, 22.915], [5.054, 1.082, 20.54], [6.8, 4.896, 23.201], [10.303, 6.264, 24.673], [10.298, 1.014, 24.684], [1.414, 3.245, 19.766], [1.549, 9.028, 22.916], [10.388, 5.249, 20.708], [3.453, 5.171, 21.098], [1.55, 7.556, 24.304], [4.552, 2.761, 19.847], [3.826, 1.326, 15.654], [8.551, 3.783, 22.919], [9.819, 1.492, 18.802], [3.271, 8.442, 17.534], [7.936, 3.887, 18.606], [5.932, 3.441, 18.483], [5.058, 1.057, 22.723], [8.55, 6.31, 22.718], [3.297, 8.704, 24.735], [6.752, 10.256, 21.109], [2.224, 5.758, 18.07], [3.2, 0.066, 21.013], [8.509, 7.994, 17.513], [1.55, 2.309, 24.309], [9.75, 3.658, 19.443], [5.05, 7.557, 24.307], [4.548, 7.833, 20.0], [10.499, 4.179, 11.988], [10.302, 4.894, 23.201], [3.301, 6.261, 24.677], [1.555, 6.305, 22.719], [10.299, 8.705, 24.732], [3.3, 10.142, 23.206], [0.553, 6.112, 17.016], [6.8, 6.264, 24.676], [6.801, 8.706, 24.733], [8.551, 1.062, 22.724], [1.151, 1.338, 20.401], [1.552, 3.776, 22.915], [9.974, 7.108, 18.551], [3.302, 3.455, 24.732], [3.301, 4.894, 23.202], [8.55, 7.56, 24.303], [5.052, 2.31, 24.306], [3.303, 1.013, 24.676], [8.583, 0.784, 20.4], [1.546, 1.056, 22.726], [4.879, 10.24, 19.021], [3.458, 7.813, 15.019], [6.801, 10.148, 23.208], [2.911, 9.084, 19.458], [1.71, 7.591, 20.112], [5.052, 5.226, 18.874], [8.551, 2.31, 24.31], [5.018, 2.16, 17.099], [8.962, 9.521, 16.446], [6.805, 1.015, 24.684], [0.672, 9.282, 12.219], [9.82, 2.326, 21.008], [1.864, 5.498, 20.044], [8.597, 3.152, 13.713], [7.028, 1.089, 13.378], [2.063, 2.615, 15.746], [0.95, 5.124, 15.227], [3.556, 4.866, 15.251], [1.65, 0.11, 18.868], [6.806, 0.409, 17.076], [0.024, 0.827, 16.64], [6.205, 4.613, 16.646], [8.339, 4.132, 16.13], [3.702, 6.241, 13.402], [10.332, 4.32, 17.601], [9.61, 7.634, 20.764], [9.031, 6.55, 16.183], [4.647, 6.322, 16.987], [8.393, 1.789, 16.26], [10.257, 10.19, 21.056], [1.069, 8.009, 16.116], [9.588, 8.079, 14.203]]}, "structure_after_r2SCAN": {"cell_angstrom": [10.5, 10.5, 30.0], "elements": "O O O O O O Si Si O Si Si O Si Si O O O Si O O O O O Si O Si O O O O O O Si O O Si Si Si O Si O O O O Si O O O Si O O Si Si Si O Si O O O Si O Si O O O Si O O O Si O O O Hf O Hf O O Hf O O O O O Hf Hf O O O O O O Hf O Hf O O O O Hf O O O O O O Hf Hf Hf Hf O O Hf O O O Hf Hf O O O Hf O O O Hf Hf Hf O Hf O O O Hf Hf O O Hf O O O O O Hf O Ba O O O O Pr Pr O Pr Pr O Pr O Pr O O O Ba", "tags": "0100101101011100000011111000011001011101100101010000111000100011111111112112211222121222121121121111222111121211222221222121222221211211121121111111111111111111111", "positions_angstrom": [[6.141, 8.973, 7.561], [9.74, 6.1, 10.628], [9.391, 1.949, 9.32], [10.166, 5.298, 6.514], [1.17, 7.781, 10.027], [6.963, 2.756, 8.673], [8.338, 3.198, 9.463], [2.027, 3.772, 14.996], [1.742, 6.793, 5.742], [4.45, 8.669, 10.705], [8.683, 5.002, 7.121], [9.219, 0.388, 11.458], [8.849, 3.873, 12.48], [2.133, 8.265, 15.997], [5.403, 3.307, 6.715], [3.148, 7.397, 7.919], [1.824, 9.548, 8.244], [3.17, 6.574, 6.515], [3.683, 3.306, 8.693], [4.172, 9.455, 9.31], [3.571, 1.324, 13.546], [1.121, 1.228, 12.375], [7.834, 7.772, 11.57], [3.15, 3.755, 10.204], [5.607, 6.814, 12.798], [0.199, 6.823, 6.265], [8.494, 9.266, 6.837], [4.538, 7.1, 5.786], [6.724, 8.22, 5.265], [3.02, 2.452, 11.123], [8.141, 3.344, 11.064], [7.877, 6.436, 6.899], [0.592, 8.653, 8.831], [1.754, 4.669, 10.253], [10.077, 9.801, 9.314], [9.063, 0.42, 9.824], [1.553, 8.051, 11.553], [6.503, 8.129, 12.572], [7.638, 0.006, 9.075], [8.219, 6.251, 11.259], [3.109, 8.46, 11.649], [3.407, 5.007, 6.766], [8.854, 4.558, 8.694], [1.348, 6.493, 12.145], [5.357, 8.448, 6.204], [8.334, 5.436, 12.663], [4.016, 9.436, 6.546], [5.16, -0.203, 15.245], [8.147, 7.855, 6.055], [7.968, 3.675, 6.435], [6.979, 1.038, 6.727], [7.304, 10.127, 7.548], [2.49, 2.09, 12.649], [5.412, 5.733, 10.142], [5.627, 9.241, 11.647], [4.506, 4.257, 7.682], [0.11, 7.644, 7.667], [5.345, 5.358, 8.595], [7.178, 8.802, 13.814], [3.329, 9.028, 7.994], [9.567, 7.525, 5.287], [6.842, 2.643, 7.063], [4.327, 4.734, 10.899], [9.832, 0.009, 14.039], [2.051, 9.912, 15.841], [-0.054, 0.137, 12.598], [4.844, 7.204, 10.216], [6.116, 7.462, 17.565], [6.981, 5.614, 10.439], [0.569, 5.295, 11.211], [6.551, 6.626, 20.523], [2.232, 3.579, 13.313], [9.775, 2.719, 24.702], [5.81, 8.143, 19.528], [6.168, 4.001, 21.098], [9.773, 9.409, 23.177], [4.524, 8.291, 22.89], [6.385, 0.929, 19.399], [4.85, 5.328, 20.674], [4.523, 5.569, 22.69], [4.524, 3.039, 22.88], [6.272, 2.72, 24.7], [7.794, 8.747, 19.127], [8.023, 8.294, 22.884], [4.581, 0.426, 20.533], [6.273, 4.158, 23.171], [9.776, 5.525, 24.642], [9.771, 0.276, 24.654], [0.898, 2.305, 19.6], [1.022, 8.289, 22.885], [9.928, 4.573, 20.656], [2.91, 4.525, 21.082], [1.023, 6.817, 24.274], [4.101, 2.084, 19.845], [3.554, 0.824, 15.596], [8.024, 3.044, 22.888], [9.133, 0.773, 18.69], [2.919, 7.944, 17.375], [7.558, 3.191, 18.588], [5.528, 2.834, 18.524], [4.531, 0.318, 22.693], [8.023, 5.571, 22.688], [2.77, 7.965, 24.704], [6.251, 9.539, 21.076], [1.763, 5.293, 18.169], [2.665, -0.594, 20.943], [8.14, 7.447, 17.419], [1.023, 1.57, 24.279], [9.404, 2.928, 19.395], [4.523, 6.818, 24.277], [4.068, 7.06, 19.661], [10.436, 4.088, 12.069], [9.776, 4.156, 23.171], [2.774, 5.522, 24.646], [1.028, 5.566, 22.688], [9.772, 7.966, 24.701], [2.773, 9.403, 23.176], [0.161, 5.556, 17.01], [6.273, 5.526, 24.645], [6.274, 7.967, 24.703], [8.024, 0.324, 22.693], [0.706, 0.551, 20.432], [1.025, 3.037, 22.884], [9.509, 6.517, 18.538], [2.775, 2.716, 24.701], [2.774, 4.155, 23.171], [8.023, 6.821, 24.273], [4.525, 1.572, 24.275], [2.776, 0.274, 24.645], [8.086, 0.097, 20.378], [1.02, 0.317, 22.696], [4.396, 9.576, 19.018], [2.914, 7.603, 14.736], [6.274, 9.409, 23.178], [2.477, 8.522, 19.322], [1.286, 7.134, 20.206], [4.508, 4.503, 18.916], [8.024, 1.571, 24.28], [4.689, 1.578, 17.093], [8.637, 9.044, 16.455], [6.278, 0.277, 24.653], [0.587, 9.118, 12.235], [9.362, 1.59, 20.964], [1.348, 5.174, 20.149], [8.449, 3.039, 13.734], [7.0, 0.81, 13.608], [2.01, 2.311, 15.651], [0.742, 4.713, 15.225], [3.356, 4.696, 15.267], [1.112, -0.583, 18.775], [6.514, -0.089, 17.097], [-0.336, 0.31, 16.656], [5.821, 4.094, 16.751], [7.935, 3.654, 16.195], [3.569, 5.998, 13.385], [9.93, 3.75, 17.541], [8.898, 6.943, 20.77], [8.714, 6.039, 16.078], [4.224, 5.829, 17.197], [7.964, 1.301, 16.045], [9.705, 9.42, 21.026], [0.672, 7.558, 16.158], [9.469, 7.727, 14.192]]}, "notes_on_the_results": {"known_limit": "Where our DFT code holds a lanthanide's 4f shell in the core, it uses pslibrary's PAW files with an added f projector. That projector was set by agreement with VASP, so a repeat in VASP isn't wholly independent. "}, "run_times": ["melt and quench of 2 cells with the learned potential PET-MAD, 64 runs (163 atoms): 4,009 to 5,451 s each on 4 vCPUs (AMD EPYC).", "r²SCAN relaxation in our DFT code, 128 runs (163 atoms): 138 to 1,197 s each on 16 vCPUs (AMD EPYC, Intel Xeon).", "HSE06 single point in our DFT code, 4 runs (163 atoms): 580 to 788 s each on 16 vCPUs (AMD EPYC)."]}